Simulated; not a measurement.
{"material": "amorphous Ba₀.₅Zn₀.₅O₀.₇₃N₀.₁₈ on GaN", "family": "amorphous insulators on GaN and silicon carbide", "design": {"channel": "GaN", "host": "Ba", "guest": "Zn", "share": 0.5, "nitrogen": 0.2}, "what": "one periodic stack of amorphous Ba₀.₅Zn₀.₅O₀.₇₃N₀.₁₈ and GaN(0001), with two interfaces", "formula": "Ba30Ga120Zn30H18N132O51", "method": "Quenched from the melt with the learned potential PET-MAD, and partly relaxed in r²SCAN with the channel's inner planes held. The barriers use this stack's line-up, HSE06 edges for the channel, and dielectric-dependent PBE0 edges for the vibrating glass. The channel is two mirrored halves, whose backs are capped with hydrogen and face each other across a gap.", "check_against_measurements": {"summary": "Barriers for holes were compared with 18 photoemission values from three groups, mostly of simple oxides on GaN. A change of insulator within one group's values was 0.63 eV off, against 1.03 eV for predicting no change, but among the metal oxides alone it was hardly better than predicting no change. Barriers for electrons failed the same check (1.6 eV off, no better than no change), and oxynitrides, the interface's own dipole and the other properties are unchecked.", "properties": {"barrier for holes": {"bar": "missed, with an error in a change of 0.63 eV, where 0.5 was allowed and predicting no change gives 1.03", "least_change_taken_as_resolved": "0.65 eV"}}, "failed": {"barrier for electrons": "an error in a change of 1.63 eV, against a bar of 0.50 and 1.60 for predicting no change"}}, "known_limit": "Against 12 measured cases on GaN and SiC, ten of this method's conduction edges were within about 0.8 eV, as often high as low. MgO's was about 3 eV too low, and that of an oxide of Al and Ti 1.5 eV too high. So a change in the barrier for electrons between insulators was no better than predicting none.", "caveats": ["By our own rule, a cell is partly crystallised if its cations' strongest Bragg peak is over half a perfect crystal's. Glassy ones have 0.15 to 0.4 of it, and some lie between.", "The hybrid's gaps of these glasses can miss those of real films by about 2 eV either way. Silica's is 9.9 eV against a measured 8.9 (Afanas'ev and Stesmans, 2000), and MgO's barriers on GaN are 2.3 eV for holes and 0.1 for electrons, against a measured 1.2 and 2.8 (Supardan and colleagues, 2019)."], "against_photoemission": "This very pair wasn't compared. In the check's ZnO on GaN, the barrier for holes is 0.71 eV below one group's measured value. Nitrogen moves the valence edge, and this design may miss by another amount.", "quench_ps": 13.8, "partly_crystallised": false, "strongest_bragg_peak_of_the_cations": 0.176, "barriers_ev": {"electrons": -0.021, "holes": 0.019}, "r2scan_gap_at_one_k_point_ev": 1.295, "largest_force_left_ev_angstrom": 0.128, "structure_from_learned_potential": {"lattice_angstrom": [[9.567, 5.524, 0.0], [-9.567, 5.524, 0.0], [0.0, 0.0, 52.878]], "sites_fractional": [["Ga", 0.9969, 0.5061, 0.531], ["Ga", 0.1709, 0.8478, 0.5332], ["Ga", 0.0022, 0.021, 0.5305], ["Ga", 0.1477, 0.3153, 0.5314], ["Ga", 0.3293, 0.6653, 0.5246], ["Ga", 0.3389, 0.176, 0.5293], ["Ga", 0.5045, 0.5051, 0.5312], ["Ga", 0.6668, 0.8355, 0.5314], ["Ga", 0.5043, 0.0022, 0.5318], ["Ga", 0.6725, 0.3361, 0.5314], ["Ga", 0.8388, 0.6827, 0.5311], ["Ga", 0.8505, 0.1659, 0.531], ["N", 0.1661, 0.6753, 0.5195], ["N", 0.3391, 0.0067, 0.5191], ["N", 0.1748, 0.1717, 0.5165], ["N", 0.3253, 0.4934, 0.5205], ["N", 0.498, 0.8324, 0.5187], ["N", 0.5074, 0.3403, 0.5184], ["N", 0.6669, 0.6711, 0.5184], ["N", 0.8283, 0.9958, 0.5168], ["N", 0.6766, 0.1676, 0.5201], ["N", 0.8335, 0.5098, 0.5191], ["N", 0.0074, 0.8496, 0.5194], ["N", 0.0003, 0.3435, 0.5177], ["Ga", 0.1644, 0.6678, 0.4814], ["Ga", 0.3337, 0.0005, 0.4821], ["Ga", 0.1674, 0.1666, 0.4806], ["Ga", 0.3321, 0.4965, 0.4817], ["Ga", 0.5022, 0.8354, 0.4812], ["Ga", 0.5013, 0.3342, 0.4816], ["Ga", 0.6673, 0.6675, 0.4818], ["Ga", 0.8328, 0.9994, 0.4809], ["Ga", 0.6687, 0.167, 0.4825], ["Ga", 0.8326, 0.5012, 0.482], ["Ga", 0.0013, 0.8361, 0.4823], ["Ga", 0.9998, 0.3345, 0.4813], ["N", 0.0, 0.5, 0.4694], ["N", 0.1667, 0.8333, 0.4694], ["N", 0.0, 0.0, 0.4694], ["N", 0.1667, 0.3333, 0.4694], ["N", 0.3333, 0.6667, 0.4694], ["N", 0.3333, 0.1667, 0.4694], ["N", 0.5, 0.5, 0.4694], ["N", 0.6667, 0.8333, 0.4694], ["N", 0.5, 0.0, 0.4694], ["N", 0.6667, 0.3333, 0.4694], ["N", 0.8333, 0.6667, 0.4694], ["N", 0.8333, 0.1667, 0.4694], ["Ga", 0.0, 0.5, 0.4324], ["Ga", 0.1667, 0.8333, 0.4324], ["Ga", 0.0, 0.0, 0.4324], ["Ga", 0.1667, 0.3333, 0.4324], ["Ga", 0.3333, 0.6667, 0.4324], ["Ga", 0.3333, 0.1667, 0.4324], ["Ga", 0.5, 0.5, 0.4324], ["Ga", 0.6667, 0.8333, 0.4324], ["Ga", 0.5, 0.0, 0.4324], ["Ga", 0.6667, 0.3333, 0.4324], ["Ga", 0.8333, 0.6667, 0.4324], ["Ga", 0.8333, 0.1667, 0.4324], ["N", 0.1667, 0.6667, 0.4203], ["N", 0.3333, 1.0, 0.4203], ["N", 0.1667, 0.1667, 0.4203], ["N", 0.3333, 0.5, 0.4203], ["N", 0.5, 0.8333, 0.4203], ["N", 0.5, 0.3333, 0.4203], ["N", 0.6667, 0.6667, 0.4203], ["N", 0.8333, 1.0, 0.4203], ["N", 0.6667, 0.1667, 0.4203], ["N", 0.8333, 0.5, 0.4203], ["N", 0.0, 0.8333, 0.4203], ["N", 1.0, 0.3333, 0.4203], ["Ga", 0.1667, 0.6667, 0.3833], ["Ga", 0.3333, 1.0, 0.3833], ["Ga", 0.1667, 0.1667, 0.3833], ["Ga", 0.3333, 0.5, 0.3833], ["Ga", 0.5, 0.8333, 0.3833], ["Ga", 0.5, 0.3333, 0.3833], ["Ga", 0.6667, 0.6667, 0.3833], ["Ga", 0.8333, 1.0, 0.3833], ["Ga", 0.6667, 0.1667, 0.3833], ["Ga", 0.8333, 0.5, 0.3833], ["Ga", 0.0, 0.8333, 0.3833], ["Ga", 1.0, 0.3333, 0.3833], ["N", 0.0, 0.5, 0.3712], ["N", 0.1667, 0.8333, 0.3712], ["N", 0.0, 0.0, 0.3712], ["N", 0.1667, 0.3333, 0.3712], ["N", 0.3333, 0.6667, 0.3712], ["N", 0.3333, 0.1667, 0.3712], ["N", 0.5, 0.5, 0.3712], ["N", 0.6667, 0.8333, 0.3712], ["N", 0.5, 0.0, 0.3712], ["N", 0.6667, 0.3333, 0.3712], ["N", 0.8333, 0.6667, 0.3712], ["N", 0.8333, 0.1667, 0.3712], ["Ga", 0.0, 0.5, 0.3341], ["Ga", 0.1667, 0.8333, 0.3341], ["Ga", 0.0, 0.0, 0.3341], ["Ga", 0.1667, 0.3333, 0.3341], ["Ga", 0.3333, 0.6667, 0.3341], ["Ga", 0.3333, 0.1667, 0.3341], ["Ga", 0.5, 0.5, 0.3341], ["Ga", 0.6667, 0.8333, 0.3341], ["Ga", 0.5, 0.0, 0.3341], ["Ga", 0.6667, 0.3333, 0.3341], ["Ga", 0.8333, 0.6667, 0.3341], ["Ga", 0.8333, 0.1667, 0.3341], ["N", 0.1667, 0.6667, 0.322], ["N", 0.3333, 1.0, 0.322], ["N", 0.1667, 0.1667, 0.322], ["N", 0.3333, 0.5, 0.322], ["N", 0.5, 0.8333, 0.322], ["N", 0.5, 0.3333, 0.322], ["N", 0.6667, 0.6667, 0.322], ["N", 0.8333, 1.0, 0.322], ["N", 0.6667, 0.1667, 0.322], ["N", 0.8333, 0.5, 0.322], ["N", 0.0, 0.8333, 0.322], ["N", 1.0, 0.3333, 0.322], ["H", 0.3333, 1.0, 0.3028], ["H", 0.1667, 0.1667, 0.3028], ["H", 0.3333, 0.5, 0.3028], ["H", 0.5, 0.8333, 0.3028], ["H", 0.6667, 0.6667, 0.3028], ["H", 0.6667, 0.1667, 0.3028], ["H", 0.8333, 0.5, 0.3028], ["H", 0.0, 0.8333, 0.3028], ["H", 1.0, 0.3333, 0.3028], ["Ga", 0.993, 0.4922, 0.9986], ["Ga", 0.1656, 0.8253, 0.997], ["Ga", 0.0007, 0.9926, 0.998], ["Ga", 0.1638, 0.3339, 0.9974], ["Ga", 0.3328, 0.6657, 0.9993], ["Ga", 0.3344, 0.1601, 0.9974], ["Ga", 0.4957, 0.5032, 0.9976], ["Ga", 0.6626, 0.8336, 0.0073], ["Ga", 0.5158, 0.0055, 0.0009], ["Ga", 0.6677, 0.3383, 0.0102], ["Ga", 0.8329, 0.6655, 0.0001], ["Ga", 0.8091, 0.1494, 0.9991], ["N", 0.1622, 0.6576, 0.0113], ["N", 0.3388, 0.9954, 0.0106], ["N", 0.1688, 0.1661, 0.0104], ["N", 0.3293, 0.4966, 0.0116], ["N", 0.4963, 0.8321, 0.0139], ["N", 0.4974, 0.3354, 0.0111], ["N", 0.6633, 0.665, 0.012], ["N", 0.8343, 0.9983, 0.0121], ["N", 0.6663, 0.1728, 0.0157], ["N", 0.836, 0.503, 0.0138], ["N", 0.0005, 0.8299, 0.0121], ["N", 0.9875, 0.3201, 0.0099], ["Ga", 0.1662, 0.6662, 0.0482], ["Ga", 0.3332, 0.9989, 0.048], ["Ga", 0.167, 0.1671, 0.0477], ["Ga", 0.3321, 0.4993, 0.0484], ["Ga", 0.4972, 0.8326, 0.0505], ["Ga", 0.4953, 0.333, 0.0494], ["Ga", 0.6662, 0.6643, 0.0496], ["Ga", 0.8365, 0.002, 0.0496], ["Ga", 0.6669, 0.1651, 0.0516], ["Ga", 0.8375, 0.5034, 0.0506], ["Ga", 0.0013, 0.8339, 0.0485], ["Ga", 0.9989, 0.3318, 0.0478], ["N", 0.0, 0.5, 0.0612], ["N", 0.1667, 0.8333, 0.0612], ["N", 0.0, 0.0, 0.0612], ["N", 0.1667, 0.3333, 0.0612], ["N", 0.3333, 0.6667, 0.0612], ["N", 0.3333, 0.1667, 0.0612], ["N", 0.5, 0.5, 0.0612], ["N", 0.6667, 0.8333, 0.0612], ["N", 0.5, 0.0, 0.0612], ["N", 0.6667, 0.3333, 0.0612], ["N", 0.8333, 0.6667, 0.0612], ["N", 0.8333, 0.1667, 0.0612], ["Ga", 0.0, 0.5, 0.0982], ["Ga", 0.1667, 0.8333, 0.0982], ["Ga", 0.0, 0.0, 0.0982], ["Ga", 0.1667, 0.3333, 0.0982], ["Ga", 0.3333, 0.6667, 0.0982], ["Ga", 0.3333, 0.1667, 0.0982], ["Ga", 0.5, 0.5, 0.0982], ["Ga", 0.6667, 0.8333, 0.0982], ["Ga", 0.5, 0.0, 0.0982], ["Ga", 0.6667, 0.3333, 0.0982], ["Ga", 0.8333, 0.6667, 0.0982], ["Ga", 0.8333, 0.1667, 0.0982], ["N", 0.1667, 0.6667, 0.1103], ["N", 0.3333, 1.0, 0.1103], ["N", 0.1667, 0.1667, 0.1103], ["N", 0.3333, 0.5, 0.1103], ["N", 0.5, 0.8333, 0.1103], ["N", 0.5, 0.3333, 0.1103], ["N", 0.6667, 0.6667, 0.1103], ["N", 0.8333, 1.0, 0.1103], ["N", 0.6667, 0.1667, 0.1103], ["N", 0.8333, 0.5, 0.1103], ["N", 0.0, 0.8333, 0.1103], ["N", 1.0, 0.3333, 0.1103], ["Ga", 0.1667, 0.6667, 0.1473], ["Ga", 0.3333, 1.0, 0.1473], ["Ga", 0.1667, 0.1667, 0.1473], ["Ga", 0.3333, 0.5, 0.1473], ["Ga", 0.5, 0.8333, 0.1473], ["Ga", 0.5, 0.3333, 0.1473], ["Ga", 0.6667, 0.6667, 0.1473], ["Ga", 0.8333, 1.0, 0.1473], ["Ga", 0.6667, 0.1667, 0.1473], ["Ga", 0.8333, 0.5, 0.1473], ["Ga", 0.0, 0.8333, 0.1473], ["Ga", 1.0, 0.3333, 0.1473], ["N", 0.0, 0.5, 0.1595], ["N", 0.1667, 0.8333, 0.1595], ["N", 0.0, 0.0, 0.1595], ["N", 0.1667, 0.3333, 0.1595], ["N", 0.3333, 0.6667, 0.1595], ["N", 0.3333, 0.1667, 0.1595], ["N", 0.5, 0.5, 0.1595], ["N", 0.6667, 0.8333, 0.1595], ["N", 0.5, 0.0, 0.1595], ["N", 0.6667, 0.3333, 0.1595], ["N", 0.8333, 0.6667, 0.1595], ["N", 0.8333, 0.1667, 0.1595], ["Ga", 0.0, 0.5, 0.1965], ["Ga", 0.1667, 0.8333, 0.1965], ["Ga", 0.0, 0.0, 0.1965], ["Ga", 0.1667, 0.3333, 0.1965], ["Ga", 0.3333, 0.6667, 0.1965], ["Ga", 0.3333, 0.1667, 0.1965], ["Ga", 0.5, 0.5, 0.1965], ["Ga", 0.6667, 0.8333, 0.1965], ["Ga", 0.5, 0.0, 0.1965], ["Ga", 0.6667, 0.3333, 0.1965], ["Ga", 0.8333, 0.6667, 0.1965], ["Ga", 0.8333, 0.1667, 0.1965], ["N", 0.1667, 0.6667, 0.2086], ["N", 0.3333, 1.0, 0.2086], ["N", 0.1667, 0.1667, 0.2086], ["N", 0.3333, 0.5, 0.2086], ["N", 0.5, 0.8333, 0.2086], ["N", 0.5, 0.3333, 0.2086], ["N", 0.6667, 0.6667, 0.2086], ["N", 0.8333, 1.0, 0.2086], ["N", 0.6667, 0.1667, 0.2086], ["N", 0.8333, 0.5, 0.2086], ["N", 0.0, 0.8333, 0.2086], ["N", 1.0, 0.3333, 0.2086], ["H", 0.3333, 1.0, 0.2279], ["H", 0.1667, 0.1667, 0.2279], ["H", 0.3333, 0.5, 0.2279], ["H", 0.5, 0.8333, 0.2279], ["H", 0.6667, 0.6667, 0.2279], ["H", 0.6667, 0.1667, 0.2279], ["H", 0.8333, 0.5, 0.2279], ["H", 0.0, 0.8333, 0.2279], ["H", 1.0, 0.3333, 0.2279], ["Zn", 0.063, 0.8087, 0.8467], ["O", 0.8282, 0.9274, 0.7471], ["O", 0.7702, 0.1706, 0.6249], ["Ba", 0.0101, 0.7913, 0.65], ["Ba", 0.3929, 0.8789, 0.9394], ["Ba", 0.1727, 0.1614, 0.824], ["O", 0.4337, 0.6642, 0.8533], ["O", 0.2381, 0.9823, 0.839], ["Ba", 0.8448, 0.3767, 0.6578], ["O", 0.1016, 0.4186, 0.6405], ["O", 0.9263, 0.0541, 0.8053], ["O", 0.4067, 0.4229, 0.8147], ["Ba", 0.9494, 0.2838, 0.7368], ["Ba", 0.1824, 0.8379, 0.7935], ["N", 0.9167, 0.6506, 0.9132], ["O", 0.6811, 0.3243, 0.9038], ["O", 0.6648, 0.3221, 0.5661], ["Ba", 0.9471, 0.2983, 0.8107], ["Zn", 0.0635, 0.8226, 0.9074], ["O", 0.3575, 0.1503, 0.9631], ["O", 0.8987, 0.8159, 0.8551], ["Zn", 0.3455, 0.522, 0.9477], ["O", 0.1555, 0.3672, 0.8508], ["N", 0.0512, 0.6433, 0.8319], ["Ba", 0.9738, 0.3182, 0.5933], ["Zn", 0.5917, 0.1104, 0.6192], ["O", 0.3823, 0.6914, 0.9662], ["Ba", 0.677, 0.5226, 0.8739], ["Ba", 0.3281, 0.6044, 0.8001], ["Ba", 0.8798, 0.0489, 0.6498], ["O", 0.1753, 0.8561, 0.5684], ["Zn", 0.8605, 0.8895, 0.8837], ["O", 0.6722, 0.8572, 0.5658], ["Zn", 0.1718, 0.9897, 0.9507], ["N", 0.1601, 0.8139, 0.9619], ["O", 0.6738, 0.7485, 0.8954], ["Ba", 0.0077, 0.6462, 0.7118], ["Ba", 0.4964, 0.6887, 0.5984], ["Ba", 0.737, 0.8342, 0.8226], ["N", 0.419, 0.086, 0.6125], ["Zn", 0.4475, 0.2515, 0.632], ["N", 0.9904, 0.9816, 0.9621], ["Ba", 0.2693, 0.2028, 0.6852], ["Zn", 0.8825, 0.9124, 0.7119], ["Ba", 0.5489, 0.1284, 0.8116], ["O", 0.7437, 0.1913, 0.7765], ["O", 0.4862, 0.4287, 0.7191], ["N", 0.4693, 0.9162, 0.7091], ["O", 0.8027, 0.6277, 0.9666], ["Zn", 0.4051, 0.3639, 0.5848], ["N", 0.0039, 0.1651, 0.5564], ["N", 0.4277, 0.4083, 0.6197], ["Zn", 0.5904, 0.4494, 0.809], ["Zn", 0.0628, 0.1637, 0.9552], ["Zn", 0.6505, 0.978, 0.695], ["Zn", 0.9696, 0.0115, 0.7729], ["O", 0.331, 0.5576, 0.912], ["Ba", 0.5945, 0.5501, 0.6724], ["O", 0.4175, 0.8778, 0.7923], ["O", 0.562, 0.3409, 0.7774], ["O", 0.8593, 0.725, 0.565], ["Zn", 0.4946, 0.168, 0.5774], ["Zn", 0.3425, 0.8281, 0.6848], ["Zn", 0.363, 0.4518, 0.8496], ["O", 0.8194, 0.4423, 0.7375], ["Ba", 0.5876, 0.9253, 0.7566], ["Zn", 0.8661, 0.5687, 0.8208], ["Zn", 0.7204, 0.3396, 0.7657], ["Ba", 0.1663, 0.5824, 0.8725], ["O", 0.699, 0.3958, 0.8316], ["O", 0.1114, 0.4831, 0.7084], ["O", 0.9869, 0.505, 0.5656], ["O", 0.4031, 0.3368, 0.8722], ["O", 0.7346, 0.8638, 0.6881], ["O", 0.3244, 0.4581, 0.6734], ["Ba", 0.7607, 0.1369, 0.8895], ["Zn", 0.9801, 0.6626, 0.9506], ["O", 0.338, 0.1977, 0.5645], ["Zn", 0.5057, 0.8633, 0.8566], ["O", 0.9311, 0.0606, 0.8986], ["O", 0.5105, 0.5263, 0.5655], ["O", 0.6537, 0.0418, 0.9745], ["O", 0.7801, 0.1752, 0.693], ["Ba", 0.7387, 0.783, 0.9426], ["O", 0.8426, 0.5905, 0.6766], ["O", 0.453, 0.8753, 0.8911], ["Zn", 0.1702, 0.4928, 0.6746], ["O", 0.1927, 0.7012, 0.6669], ["O", 0.7607, 0.6354, 0.801], ["O", 0.1442, 0.1552, 0.6436], ["O", 0.4912, 0.652, 0.7625], ["O", 0.5272, 0.2827, 0.6659], ["Ba", 0.5926, 0.2419, 0.7093], ["O", 0.6496, 0.0312, 0.845], ["O", 0.9769, 0.5918, 0.6206], ["O", 0.5014, 0.5087, 0.9629], ["N", 0.1624, 0.3531, 0.9603], ["O", 0.4965, 1.0, 0.5662], ["O", 0.9467, 0.4724, 0.9645], ["Ba", 0.7591, 0.5287, 0.5932], ["Zn", 0.0409, 0.4064, 0.9435], ["Zn", 0.1073, 0.6688, 0.5842], ["Ba", 0.1462, 0.0421, 0.5957], ["Ba", 0.178, 0.2794, 0.8984], ["Zn", 0.4828, 0.698, 0.8933], ["O", 0.8784, 0.8749, 0.6158], ["Ba", 0.6978, 0.6201, 0.7533], ["Zn", 0.1672, 0.6215, 0.6305], ["Zn", 0.8747, 0.4645, 0.9089], ["Zn", 0.1291, 0.9932, 0.7374], ["Zn", 0.352, 0.8976, 0.5912], ["Zn", 0.8189, 0.8541, 0.582], ["O", 0.1284, 0.384, 0.7767], ["O", 0.9899, 0.3811, 0.9085], ["Ba", 0.5999, 0.3581, 0.9481], ["Ba", 0.3791, 0.595, 0.7189], ["N", 0.0649, 0.9394, 0.7054], ["Ba", 0.3981, 0.1019, 0.878], ["Ba", 0.3389, 0.3306, 0.7636], ["O", 0.2115, 0.9954, 0.9115], ["N", 0.1602, 0.0474, 0.7704], ["Zn", 0.2555, 0.3654, 0.6381], ["N", 0.2815, 0.7086, 0.6019]]}, "structure_after_r2scan": {"lattice_angstrom": [[9.567, 5.524, 0.0], [-9.567, 5.524, 0.0], [0.0, 0.0, 52.878]], "sites_fractional": [["Ga", 0.9963, 0.5024, 0.5309], ["Ga", 0.1703, 0.8439, 0.533], ["Ga", 0.0015, 0.0195, 0.5306], ["Ga", 0.1472, 0.3131, 0.5312], ["Ga", 0.3292, 0.6637, 0.5251], ["Ga", 0.3383, 0.1733, 0.5297], ["Ga", 0.5018, 0.5022, 0.531], ["Ga", 0.6671, 0.8332, 0.5316], ["Ga", 0.5045, 0.0008, 0.5314], ["Ga", 0.6712, 0.335, 0.5314], ["Ga", 0.8371, 0.6775, 0.5312], ["Ga", 0.8504, 0.1646, 0.531], ["N", 0.1654, 0.6725, 0.5194], ["N", 0.3385, 0.0043, 0.519], ["N", 0.1746, 0.1692, 0.5164], ["N", 0.3242, 0.4918, 0.52], ["N", 0.4985, 0.8307, 0.5188], ["N", 0.5057, 0.338, 0.5183], ["N", 0.666, 0.6684, 0.5184], ["N", 0.8276, 0.9941, 0.5168], ["N", 0.6764, 0.1673, 0.52], ["N", 0.8332, 0.5069, 0.5189], ["N", 0.0058, 0.8468, 0.5197], ["N", 1.0, 0.3408, 0.5174], ["Ga", 0.1645, 0.6676, 0.4815], ["Ga", 0.3336, 0.0004, 0.4822], ["Ga", 0.1676, 0.1665, 0.4807], ["Ga", 0.3317, 0.4964, 0.4818], ["Ga", 0.5021, 0.835, 0.4814], ["Ga", 0.5011, 0.3339, 0.4818], ["Ga", 0.6672, 0.6673, 0.4819], ["Ga", 0.8326, 0.9992, 0.4809], ["Ga", 0.669, 0.1672, 0.4826], ["Ga", 0.8325, 0.5009, 0.4821], ["Ga", 0.0011, 0.836, 0.4825], ["Ga", 0.9997, 0.3342, 0.4812], ["N", 0.0, 0.5, 0.4694], ["N", 0.1667, 0.8333, 0.4694], ["N", 0.0, 0.0, 0.4694], ["N", 0.1667, 0.3333, 0.4694], ["N", 0.3333, 0.6667, 0.4694], ["N", 0.3333, 0.1667, 0.4694], ["N", 0.5, 0.5, 0.4694], ["N", 0.6667, 0.8333, 0.4694], ["N", 0.5, 0.0, 0.4694], ["N", 0.6667, 0.3333, 0.4694], ["N", 0.8333, 0.6667, 0.4694], ["N", 0.8333, 0.1667, 0.4694], ["Ga", 0.0, 0.5, 0.4324], ["Ga", 0.1667, 0.8333, 0.4324], ["Ga", 0.0, 0.0, 0.4324], ["Ga", 0.1667, 0.3333, 0.4324], ["Ga", 0.3333, 0.6667, 0.4324], ["Ga", 0.3333, 0.1667, 0.4324], ["Ga", 0.5, 0.5, 0.4324], ["Ga", 0.6667, 0.8333, 0.4324], ["Ga", 0.5, 0.0, 0.4324], ["Ga", 0.6667, 0.3333, 0.4324], ["Ga", 0.8333, 0.6667, 0.4324], ["Ga", 0.8333, 0.1667, 0.4324], ["N", 0.1667, 0.6667, 0.4203], ["N", 0.3333, 1.0, 0.4203], ["N", 0.1667, 0.1667, 0.4203], ["N", 0.3333, 0.5, 0.4203], ["N", 0.5, 0.8333, 0.4203], ["N", 0.5, 0.3333, 0.4203], ["N", 0.6667, 0.6667, 0.4203], ["N", 0.8333, 1.0, 0.4203], ["N", 0.6667, 0.1667, 0.4203], ["N", 0.8333, 0.5, 0.4203], ["N", 0.0, 0.8333, 0.4203], ["N", 1.0, 0.3333, 0.4203], ["Ga", 0.1667, 0.6667, 0.3833], ["Ga", 0.3333, 1.0, 0.3833], ["Ga", 0.1667, 0.1667, 0.3833], ["Ga", 0.3333, 0.5, 0.3833], ["Ga", 0.5, 0.8333, 0.3833], ["Ga", 0.5, 0.3333, 0.3833], ["Ga", 0.6667, 0.6667, 0.3833], ["Ga", 0.8333, 1.0, 0.3833], ["Ga", 0.6667, 0.1667, 0.3833], ["Ga", 0.8333, 0.5, 0.3833], ["Ga", 0.0, 0.8333, 0.3833], ["Ga", 1.0, 0.3333, 0.3833], ["N", 0.0, 0.5, 0.3712], ["N", 0.1667, 0.8333, 0.3712], ["N", 0.0, 0.0, 0.3712], ["N", 0.1667, 0.3333, 0.3712], ["N", 0.3333, 0.6667, 0.3712], ["N", 0.3333, 0.1667, 0.3712], ["N", 0.5, 0.5, 0.3712], ["N", 0.6667, 0.8333, 0.3712], ["N", 0.5, 0.0, 0.3712], ["N", 0.6667, 0.3333, 0.3712], ["N", 0.8333, 0.6667, 0.3712], ["N", 0.8333, 0.1667, 0.3712], ["Ga", 0.0, 0.5, 0.3341], ["Ga", 0.1667, 0.8333, 0.3341], ["Ga", 0.0, 0.0, 0.3341], ["Ga", 0.1667, 0.3333, 0.3341], ["Ga", 0.3333, 0.6667, 0.3341], ["Ga", 0.3333, 0.1667, 0.3341], ["Ga", 0.5, 0.5, 0.3341], ["Ga", 0.6667, 0.8333, 0.3341], ["Ga", 0.5, 0.0, 0.3341], ["Ga", 0.6667, 0.3333, 0.3341], ["Ga", 0.8333, 0.6667, 0.3341], ["Ga", 0.8333, 0.1667, 0.3341], ["N", 0.1667, 0.6667, 0.322], ["N", 0.3333, 1.0, 0.322], ["N", 0.1667, 0.1667, 0.322], ["N", 0.3333, 0.5, 0.322], ["N", 0.5, 0.8333, 0.322], ["N", 0.5, 0.3333, 0.322], ["N", 0.6667, 0.6667, 0.322], ["N", 0.8333, 1.0, 0.322], ["N", 0.6667, 0.1667, 0.322], ["N", 0.8333, 0.5, 0.322], ["N", 0.0, 0.8333, 0.322], ["N", 1.0, 0.3333, 0.322], ["H", 0.3333, 1.0, 0.3028], ["H", 0.1667, 0.1667, 0.3028], ["H", 0.3333, 0.5, 0.3028], ["H", 0.5, 0.8333, 0.3028], ["H", 0.6667, 0.6667, 0.3028], ["H", 0.6667, 0.1667, 0.3028], ["H", 0.8333, 0.5, 0.3028], ["H", 0.0, 0.8333, 0.3028], ["H", 1.0, 0.3333, 0.3028], ["Ga", 0.9932, 0.4921, 0.9983], ["Ga", 0.168, 0.8256, 0.9967], ["Ga", 0.0032, 0.9925, 0.9981], ["Ga", 0.1643, 0.3334, 0.9977], ["Ga", 0.3324, 0.663, 0.9985], ["Ga", 0.3367, 0.1617, 0.9975], ["Ga", 0.4975, 0.5022, 0.998], ["Ga", 0.6626, 0.8342, 0.0059], ["Ga", 0.5153, 0.004, 0.0008], ["Ga", 0.6683, 0.3381, 0.0105], ["Ga", 0.8339, 0.667, 0.9998], ["Ga", 0.8108, 0.1486, 0.999], ["N", 0.1631, 0.6569, 0.011], ["N", 0.3396, 0.996, 0.0107], ["N", 0.1702, 0.1662, 0.0106], ["N", 0.3307, 0.4965, 0.0116], ["N", 0.495, 0.8299, 0.0135], ["N", 0.4982, 0.3349, 0.0117], ["N", 0.6646, 0.6664, 0.012], ["N", 0.8354, 0.9975, 0.0121], ["N", 0.6669, 0.1718, 0.0153], ["N", 0.8365, 0.5034, 0.0136], ["N", 0.0027, 0.8296, 0.0121], ["N", 0.9882, 0.3208, 0.0101], ["Ga", 0.1665, 0.6661, 0.0479], ["Ga", 0.3332, 0.9988, 0.0479], ["Ga", 0.1671, 0.1671, 0.0477], ["Ga", 0.3321, 0.4995, 0.0483], ["Ga", 0.4971, 0.8321, 0.0501], ["Ga", 0.4951, 0.333, 0.0495], ["Ga", 0.6664, 0.6651, 0.0493], ["Ga", 0.8362, 0.0014, 0.0494], ["Ga", 0.6668, 0.1648, 0.0514], ["Ga", 0.838, 0.5041, 0.0503], ["Ga", 0.0015, 0.8338, 0.0484], ["Ga", 0.9988, 0.3318, 0.0478], ["N", 0.0, 0.5, 0.0612], ["N", 0.1667, 0.8333, 0.0612], ["N", 0.0, 0.0, 0.0612], ["N", 0.1667, 0.3333, 0.0612], ["N", 0.3333, 0.6667, 0.0612], ["N", 0.3333, 0.1667, 0.0612], ["N", 0.5, 0.5, 0.0612], ["N", 0.6667, 0.8333, 0.0612], ["N", 0.5, 0.0, 0.0612], ["N", 0.6667, 0.3333, 0.0612], ["N", 0.8333, 0.6667, 0.0612], ["N", 0.8333, 0.1667, 0.0612], ["Ga", 0.0, 0.5, 0.0982], ["Ga", 0.1667, 0.8333, 0.0982], ["Ga", 0.0, 0.0, 0.0982], ["Ga", 0.1667, 0.3333, 0.0982], ["Ga", 0.3333, 0.6667, 0.0982], ["Ga", 0.3333, 0.1667, 0.0982], ["Ga", 0.5, 0.5, 0.0982], ["Ga", 0.6667, 0.8333, 0.0982], ["Ga", 0.5, 0.0, 0.0982], ["Ga", 0.6667, 0.3333, 0.0982], ["Ga", 0.8333, 0.6667, 0.0982], ["Ga", 0.8333, 0.1667, 0.0982], ["N", 0.1667, 0.6667, 0.1103], ["N", 0.3333, 1.0, 0.1103], ["N", 0.1667, 0.1667, 0.1103], ["N", 0.3333, 0.5, 0.1103], ["N", 0.5, 0.8333, 0.1103], ["N", 0.5, 0.3333, 0.1103], ["N", 0.6667, 0.6667, 0.1103], ["N", 0.8333, 1.0, 0.1103], ["N", 0.6667, 0.1667, 0.1103], ["N", 0.8333, 0.5, 0.1103], ["N", 0.0, 0.8333, 0.1103], ["N", 1.0, 0.3333, 0.1103], ["Ga", 0.1667, 0.6667, 0.1473], ["Ga", 0.3333, 1.0, 0.1473], ["Ga", 0.1667, 0.1667, 0.1473], ["Ga", 0.3333, 0.5, 0.1473], ["Ga", 0.5, 0.8333, 0.1473], ["Ga", 0.5, 0.3333, 0.1473], ["Ga", 0.6667, 0.6667, 0.1473], ["Ga", 0.8333, 1.0, 0.1473], ["Ga", 0.6667, 0.1667, 0.1473], ["Ga", 0.8333, 0.5, 0.1473], ["Ga", 0.0, 0.8333, 0.1473], ["Ga", 1.0, 0.3333, 0.1473], ["N", 0.0, 0.5, 0.1595], ["N", 0.1667, 0.8333, 0.1595], ["N", 0.0, 0.0, 0.1595], ["N", 0.1667, 0.3333, 0.1595], ["N", 0.3333, 0.6667, 0.1595], ["N", 0.3333, 0.1667, 0.1595], ["N", 0.5, 0.5, 0.1595], ["N", 0.6667, 0.8333, 0.1595], ["N", 0.5, 0.0, 0.1595], ["N", 0.6667, 0.3333, 0.1595], ["N", 0.8333, 0.6667, 0.1595], ["N", 0.8333, 0.1667, 0.1595], ["Ga", 0.0, 0.5, 0.1965], ["Ga", 0.1667, 0.8333, 0.1965], ["Ga", 0.0, 0.0, 0.1965], ["Ga", 0.1667, 0.3333, 0.1965], ["Ga", 0.3333, 0.6667, 0.1965], ["Ga", 0.3333, 0.1667, 0.1965], ["Ga", 0.5, 0.5, 0.1965], ["Ga", 0.6667, 0.8333, 0.1965], ["Ga", 0.5, 0.0, 0.1965], ["Ga", 0.6667, 0.3333, 0.1965], ["Ga", 0.8333, 0.6667, 0.1965], ["Ga", 0.8333, 0.1667, 0.1965], ["N", 0.1667, 0.6667, 0.2086], ["N", 0.3333, 1.0, 0.2086], ["N", 0.1667, 0.1667, 0.2086], ["N", 0.3333, 0.5, 0.2086], ["N", 0.5, 0.8333, 0.2086], ["N", 0.5, 0.3333, 0.2086], ["N", 0.6667, 0.6667, 0.2086], ["N", 0.8333, 1.0, 0.2086], ["N", 0.6667, 0.1667, 0.2086], ["N", 0.8333, 0.5, 0.2086], ["N", 0.0, 0.8333, 0.2086], ["N", 1.0, 0.3333, 0.2086], ["H", 0.3333, 1.0, 0.2279], ["H", 0.1667, 0.1667, 0.2279], ["H", 0.3333, 0.5, 0.2279], ["H", 0.5, 0.8333, 0.2279], ["H", 0.6667, 0.6667, 0.2279], ["H", 0.6667, 0.1667, 0.2279], ["H", 0.8333, 0.5, 0.2279], ["H", 0.0, 0.8333, 0.2279], ["H", 1.0, 0.3333, 0.2279], ["Zn", 0.0606, 0.7823, 0.8468], ["O", 0.8257, 0.8718, 0.7456], ["O", 0.7745, 0.1585, 0.6254], ["Ba", 0.013, 0.7738, 0.6517], ["Ba", 0.4006, 0.8756, 0.9392], ["Ba", 0.1561, 0.1072, 0.8308], ["O", 0.4335, 0.6244, 0.8529], ["O", 0.2557, 0.945, 0.8384], ["Ba", 0.8638, 0.3592, 0.6599], ["O", 0.1161, 0.4089, 0.6388], ["O", 0.9402, 0.0328, 0.8016], ["O", 0.3825, 0.3672, 0.8152], ["Ba", 0.9357, 0.2441, 0.7323], ["Ba", 0.2001, 0.8037, 0.7948], ["N", 0.9197, 0.659, 0.9132], ["O", 0.6913, 0.3213, 0.9047], ["O", 0.6601, 0.325, 0.566], ["Ba", 0.9822, 0.2822, 0.8036], ["Zn", 0.0747, 0.8259, 0.9076], ["O", 0.3658, 0.1557, 0.9634], ["O", 0.9527, 0.8714, 0.8535], ["Zn", 0.3494, 0.5078, 0.948], ["O", 0.1351, 0.3243, 0.8532], ["N", 0.0403, 0.6129, 0.8332], ["Ba", 0.979, 0.3131, 0.5938], ["Zn", 0.5947, 0.0991, 0.6201], ["O", 0.3765, 0.6803, 0.965], ["Ba", 0.6461, 0.4838, 0.8746], ["Ba", 0.3534, 0.578, 0.799], ["Ba", 0.8855, 0.032, 0.6493], ["O", 0.1767, 0.8473, 0.568], ["Zn", 0.8606, 0.8776, 0.8832], ["O", 0.6761, 0.8512, 0.566], ["Zn", 0.1819, 0.9938, 0.951], ["N", 0.17, 0.817, 0.9615], ["O", 0.6768, 0.7267, 0.8919], ["Ba", 0.9988, 0.6125, 0.7128], ["Ba", 0.5032, 0.6806, 0.5995], ["Ba", 0.7461, 0.8232, 0.8229], ["N", 0.4227, 0.0749, 0.6124], ["Zn", 0.4477, 0.2373, 0.6327], ["N", 0.9971, 0.9804, 0.9622], ["Ba", 0.2666, 0.1805, 0.6855], ["Zn", 0.8777, 0.872, 0.7095], ["Ba", 0.5638, 0.0924, 0.8126], ["O", 0.7577, 0.1625, 0.7768], ["O", 0.4449, 0.3562, 0.7234], ["N", 0.4753, 0.8962, 0.7099], ["O", 0.8098, 0.6346, 0.9662], ["Zn", 0.4113, 0.3582, 0.5853], ["N", 0.0042, 0.1639, 0.5558], ["N", 0.4436, 0.4044, 0.6204], ["Zn", 0.5726, 0.4021, 0.8126], ["Zn", 0.0577, 0.1612, 0.9558], ["Zn", 0.6477, 0.9415, 0.6935], ["Zn", 0.9717, 0.9608, 0.7711], ["O", 0.3454, 0.5088, 0.9114], ["Ba", 0.5935, 0.5305, 0.6714], ["O", 0.4417, 0.8445, 0.7934], ["O", 0.5667, 0.3037, 0.7807], ["O", 0.8542, 0.7093, 0.5652], ["Zn", 0.4977, 0.1639, 0.5781], ["Zn", 0.3466, 0.8013, 0.6863], ["Zn", 0.3429, 0.4107, 0.8496], ["O", 0.8061, 0.3999, 0.7367], ["Ba", 0.5999, 0.8931, 0.7551], ["Zn", 0.8501, 0.5275, 0.825], ["Zn", 0.7185, 0.3007, 0.766], ["Ba", 0.1733, 0.5636, 0.8725], ["O", 0.6829, 0.353, 0.8362], ["O", 0.0795, 0.4398, 0.7035], ["O", 0.9863, 0.4957, 0.5654], ["O", 0.3834, 0.2873, 0.8706], ["O", 0.7356, 0.8336, 0.6847], ["O", 0.3293, 0.4401, 0.675], ["Ba", 0.8118, 0.1717, 0.8833], ["Zn", 0.987, 0.6676, 0.9506], ["O", 0.3372, 0.1905, 0.5649], ["Zn", 0.5085, 0.8271, 0.8589], ["O", 0.9111, 0.0354, 0.903], ["O", 0.4963, 0.5196, 0.5651], ["O", 0.654, 0.0337, 0.9748], ["O", 0.7799, 0.1401, 0.6918], ["Ba", 0.7576, 0.7937, 0.9396], ["O", 0.842, 0.5641, 0.6767], ["O", 0.4202, 0.8149, 0.8911], ["Zn", 0.1868, 0.4888, 0.6731], ["O", 0.2003, 0.6833, 0.6666], ["O", 0.7348, 0.5953, 0.8075], ["O", 0.1524, 0.1426, 0.6422], ["O", 0.5041, 0.629, 0.7624], ["O", 0.5208, 0.2603, 0.6669], ["Ba", 0.5798, 0.2003, 0.7083], ["O", 0.656, 0.993, 0.8475], ["O", 0.9869, 0.5802, 0.6201], ["O", 0.5077, 0.5042, 0.9636], ["N", 0.1623, 0.3498, 0.961], ["O", 0.5018, 0.9998, 0.5657], ["O", 0.9473, 0.4724, 0.9642], ["Ba", 0.765, 0.5212, 0.5956], ["Zn", 0.0479, 0.4092, 0.9437], ["Zn", 0.1084, 0.6599, 0.5841], ["Ba", 0.1501, 0.0297, 0.5967], ["Ba", 0.1844, 0.2446, 0.9007], ["Zn", 0.4821, 0.663, 0.8937], ["O", 0.8813, 0.8568, 0.6159], ["Ba", 0.6901, 0.5754, 0.7567], ["Zn", 0.1785, 0.6121, 0.6293], ["Zn", 0.8827, 0.4739, 0.9089], ["Zn", 0.123, 0.9422, 0.7342], ["Zn", 0.3584, 0.8879, 0.5902], ["Zn", 0.8202, 0.8421, 0.5823], ["O", 0.1578, 0.3784, 0.7675], ["O", 0.0041, 0.3956, 0.9087], ["Ba", 0.617, 0.3637, 0.9491], ["Ba", 0.3364, 0.5165, 0.7252], ["N", 0.0627, 0.9065, 0.7014], ["Ba", 0.4091, 0.0719, 0.8768], ["Ba", 0.3268, 0.2589, 0.7666], ["O", 0.2239, 0.9995, 0.9114], ["N", 0.1545, 0.978, 0.7678], ["Zn", 0.265, 0.3531, 0.6378], ["N", 0.2873, 0.6969, 0.5997]]}, "definitions": "The barrier for holes is the channel's valence edge less the insulator's, and that for electrons is the insulator's conduction edge less the channel's. By our own rule, the glass's valence edge passes over one filled level for every 20 anions, which in oxides usually puts it 0.2 to 0.7 eV under the highest, and with nitrogen can put it further. Its conduction edge passes over up to as many empty levels that are spread over fewer than ten atoms.", "run_times": ["r²SCAN and HSE06 on the channel's crystal (4 atoms): 11 s on 16 vCPUs (Intel Xeon).", "melt, quench and vibrations of the glass with PET-MAD, 6 runs (111 atoms): 1,650 to 3,143 s each on 4 vCPUs (AMD EPYC).", "r²SCAN relaxation of the glass in the DFT code, 6 runs (111 atoms): 178 to 2,429 s each on 16 vCPUs (AMD EPYC, Intel Xeon).", "levels of the glass in the DFT code, once with HSE06 and twice with dielectric-dependent PBE0, 6 runs (111 atoms): 497 to 896 s each on 16 vCPUs (AMD EPYC).", "melt and quench of the insulator on the channel with PET-MAD, 10 runs (291 atoms): 720 to 1,824 s each on 16 vCPUs (AMD EPYC, Intel Xeon).", "r²SCAN relaxation of the stack in the DFT code, 10 runs (381 atoms): 644 to 1,978 s each on 16 vCPUs (AMD EPYC, Intel Xeon)."]}